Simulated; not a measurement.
{"film": "amorphous In–Ga–Zn oxide (In:Ga:Zn = 3:1:2)", "defect": "one added H", "method": "Plane-wave PAW DFT in VASP 6.6.1, with the potentials In_d, Ga_d_GW, Zn, O and H, at 450 eV, in a periodic amorphous cell of about 72 metal atoms, made self-consistent at the one k-point (¼, ¼, ¼). Each run begins with a rough one in PBEsol, which in a charged cell gives a BRMIX warning, as it starts from neutral atoms. Every run is a single point at a structure that r²SCAN relaxed in our DFT code, in a cell that a learned potential had quenched. A defect's structure is a minimum from a search about one site. It needn't be the lowest there, nor its charge the stable one. The cell has one defect for about 100 O, and a uniform background cancels any charge. Its O are matched to the perfect film's by the least movement, which also names any vacant site, and a distance from the defect is from the nearest of that site and its H. r²SCAN and LAK are meta-GGAs, and HSE06 is a screened hybrid. A shift is a core electron's binding energy, as XPS sees it, less its element's mean in the perfect cell. An initial-state shift has no hole, and is that of the depth of r²SCAN's 1s level, for the metals too. A shift with the hole comes from the cost in total energy of taking an electron from one atom's O 1s, In 3d, Ga 2p or Zn 2p shell and out of the cell, while the valence electrons relax, without spin, and the atoms and the other core electrons are held. That cost less the 1s level's depth is set against its mean over eight O, or two atoms of that metal, drawn at random from the perfect cell, and the difference is added to the initial-state shift. A defect's cell is aligned with the perfect one on the levels of the half of the atoms that lie furthest from the defect. The atoms described are any hydroxyl's O, the nearest metal to any H on metal and, where electrons are trapped, the nearby metal or pair of metals whose spheres gain most s electrons in r²SCAN. Beside an H, those must also match the metals that hold the electrons in our DFT code. If that leaves no O or no metal, the most changed one is added, which is that within 4 Å whose 1s level the defect moves most, up or down. In, Ga and Zn count as bonded to O within 2.65, 2.35 and 2.5 Å, and to H within 2.45, 2.2 and 2.25, and H to O within 1.3.", "film's_making": "The film is modelled by 7 cubic, periodic and stoichiometric cells of 168 atoms, with no surface and no hydrogen of their own. A learned potential cooled each from a melt, at 10 K/ps from 1,900 to 700 K, at no pressure. 1 more of this film's cells was dropped for beginning to crystallise. r²SCAN relaxed the cells to zero pressure, though a cube keeps a shear stress of about 1 GPa, and aged them: it put a vacancy (neutral, and +2) or a proton at each O, or a hydride beside each metal atom, relaxed, undid that and relaxed again, and kept any form that was over 0.04 eV lower with no O–O or metal–metal bond. A wider search can still find lower ones. A sputtered or ALD film isn't made so, and its structure may differ.", "known_errors": "An initial-state shift can have the wrong sign beside a defect: in our first 450 or so defects, r²SCAN's hole added 0.4 to 1.0 eV at a hydroxyl, and took 0.3 to 1.0 eV from a metal with trapped electrons, 0.2 ± 0.1 from a hydride's metal and 0.1 ± 0.2 from an O beside a vacancy. Beside a charged defect that was alone, with no free carriers, the shifts would be roughly 0.2 eV higher for each positive charge and lower for each negative one, which can be 100% of them, and that isn't added. The few drawn atoms leave the zero of the shifts with a hole unsure by about 0.04 eV, or 8% of a shift of 0.5 eV. In five defects' cells, a cutoff of 600 eV or four k-points moved r²SCAN's shifts by at most 0.01 eV, or 2% of their mean size. Between gases, such shifts were within about 5% of those of PySCF with all electrons, though each metal had only two or three gases. No larger cell was tried, and no second code has repeated a film.", "lab_check": "Against hydroxyls' measured O 1s shifts in eight crystalline hydroxides and oxyhydroxides, r²SCAN's were 14% (0.16 eV) off on average, mostly too small, which passes our bar of 25%. LAK's and HSE06's were 12% off. In amorphous InGaZnO₄, ZnGa₂O₄ and ZnAl₂O₄, seven separations of O 1s from a metal's line, less the same in that metal's own oxide, were 92% (0.23 eV) off in r²SCAN, which misses that bar, though the sources themselves scatter by 0.1 to 0.3 eV. The shifts of metal–metal bonds in GaSe and InSe had the right sign and were 33% too small, but are too few for a test. No shift at a vacancy or a hydride was checked.", "series": "XPS shifts: added H atoms in amorphous In–Ga–Zn oxide (In:Ga:Zn = 3:1:2)", "cell": {"name": "cell 5, site 86", "atoms_with_no_defect": "In36 Ga12 Zn24 O96", "side_Å": 13.01, "film's_density_g/cm³": 6.19}, "charge": "−1", "hydrogen_is": "H on metal", "atoms_within_4_Å_of_the_defect_or_described_below,_by_their_numbers_in_this_cell,_xyz_in_Å": "H 168: 0.00 0.00 0.00; Zn 53: 0.77 -1.49 -0.15; In 32: -1.79 0.68 0.17; Ga 40: 1.07 1.27 1.69; O 120: -0.38 2.28 0.94; O 98: 0.17 -1.63 -2.07; O 110: 2.06 -0.29 1.63; O 90: -1.72 -0.10 2.11; O 106: -2.55 -0.90 -1.01; O 83: 1.84 1.87 -1.44; O 151: 0.41 -2.68 1.32; O 146: 2.61 -1.32 -0.86; O 86: -1.68 2.00 -1.58; Zn 52: -1.18 -1.89 2.26; In 17: 2.03 -0.24 -2.55; Ga 38: -1.68 -1.42 -2.57; In 21: 0.06 3.30 -0.92; O 164: 0.72 1.28 3.51; In 10: -0.84 1.70 -3.44; O 142: 2.38 2.65 1.79", "about_this_form": ["This form came from a search for H on metal, which usually isn't the lowest at this charge: in r²SCAN a hydroxyl beside a metal–metal bond is often lower."], "atoms": [{"line": "O 1s of atom 164", "is": "the most changed O within 4 Å", "neighbours_(and_how_many_O_each_metal_has)": "Ga at 1.85 Å (4 O), In at 2.03 Å (5 O), In at 2.08 Å (5 O)", "from_the_defect_Å": 3.81, "in_the_perfect_film": "Ga at 1.85 Å (4 O), In at 2.04 Å (4 O), In at 2.06 Å (5 O)", "moved_from_there_Å": 0.46, "initial-state_shift_in_r²SCAN_eV": 0.09, "of_which_the_change_from_the_perfect_film_eV": -0.34, "shift_with_the_hole_eV": {"r²SCAN": 0.14, "LAK": 0.14, "HSE06": 0.19}}, {"line": "Zn 2p of atom 53", "is": "the nearest metal to an H on metal", "neighbours": "O at 1.93, 1.98 and 2.01 Å; H at 1.68 Å; nearest metal In at 2.98 Å", "from_the_defect_Å": 1.68, "in_the_perfect_film": "O at 1.92, 1.92, 1.99 and 2.00 Å; nearest metal In at 3.02 Å", "moved_from_there_Å": 0.23, "initial-state_shift_in_r²SCAN_eV": 0.21, "of_which_the_change_from_the_perfect_film_eV": 0.15, "shift_with_the_hole_eV": {"r²SCAN": -0.04, "LAK": -0.04, "HSE06": -0.07}}], "other_atoms_within_4_Å": {"columns": "the atom (and its neighbours), its distance from the defect in Å, its initial-state shift in r²SCAN, and the change in that from the perfect film, in eV", "rows": ["In 32 (5 O and 1 H, was 5 O) 1.92 0.12 -0.29", "Ga 40 (4 O) 2.37 0.18 0.19", "O 120 (In3Ga, was In2Ga) 2.49 0.38 -0.08", "O 98 (In2GaZn, was InGaZn) 2.64 -0.37 -0.22", "O 110 (In2Ga, was InGaZn) 2.64 -0.35 -0.01", "O 90 (InZn2) 2.72 -0.17 -0.20", "O 106 (In2Ga) 2.88 -0.01 -0.10", "O 83 (In3Zn) 2.99 0.00 -0.03", "O 151 (In2Zn2) 3.01 0.23 0.11", "O 146 (In3Zn) 3.05 -0.09 -0.19", "O 86 (In4) 3.05 0.34 -0.07", "Zn 52 (4 O) 3.18 -0.18 -0.07", "In 17 (6 O) 3.27 0.26 0.16", "Ga 38 (5 O, was 4 O) 3.38 -0.15 -0.08", "In 21 (6 O) 3.43 0.13 -0.09", "In 10 (5 O) 3.93 -0.19 0.02", "O 142 (In3Ga, was InGaZn) 3.98 0.09 0.01"]}, "initial-state_shifts_in_r²SCAN_of_the_cell's_96_O": {"mean_change_from_the_perfect_film_of_the_11_within_4_Å_eV": -0.1, "greatest_eV": {"here": 0.78, "at_the_same_sites_in_the_perfect_film": 0.76}, "number_over_+0.8_eV": {"here": 0, "at_the_same_sites_in_the_perfect_film": 0}}, "rough_addition_to_the_shifts_beside_the_defect_if_it_were_alone,_with_no_background_or_free_carriers,_as_a_point_charge_in_the_film's_calculated_static_permittivity_eV": -0.18, "mean_seconds_for_one_hole_on_16_vCPUs,_with_the_last_two_starting_from_r²SCAN's_orbitals": {"the start in PBEsol": 194, "r²SCAN": 320, "LAK": 438, "HSE06": 2378}, "run_times": ["r²SCAN ground state, with core levels and field gradients, in VASP, 2 runs (168 to 169 atoms): 627 to 697 s each on 16 vCPUs (AMD EPYC).", "single points with a core hole in r²SCAN, then LAK, then HSE06, in VASP, 2 runs (169 atoms): 2,776 to 3,888 s each on 16 vCPUs (AMD EPYC).", "LAK ground state, with core levels and field gradients, in VASP (169 atoms): 764 s on 16 vCPUs (Intel Xeon).", "HSE06 ground state, with core levels and field gradients, in VASP (169 atoms): 3,122 s on 16 vCPUs (AMD EPYC)."]}